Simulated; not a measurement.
{"step": "Mo(CH3NCH2)(N(CH3)2)* → Mo(N(CH3)2)* + CH3NCH2*", "face": "hexagonal MoSi₂(10-11)", "about": "Part of a network of reactions for the thermal atomic layer deposition of MoSi2 on itself. The slab was cut from the crystal at rev-vdW-DF2's lattice (a = 4.612, c = 6.600 Å), and is 6.8 Å thick, with its lowest 45% of atoms held and Si outermost. In rev-vdW-DF2 it had the lowest surface energy, by only 0.7%, of 24 endings of 6 low-index faces that aren't polar, each in its smallest cell, at chemical potentials midway between those of the film's equilibria with its two neighbouring solids. In rev-vdW-DF2's tests of this slab with Cl, CO and an adatom, a finer k-mesh than the energies' moved an energy of adsorption by up to 0.02 eV (1.5%), a wider cell (where the site was the same) by 0.02 eV (1.3%), and more held layers by 0.03 eV (2.0%), where the percentages are of those energies' mean size. The solid MoSi2 of a cycle's reactions is the usual form, against which this one's static energy is +0.028 eV an atom in rev-vdW-DF2. The film is taken to be this form of the crystal, though it may grow in another, or be amorphous.", "method": "Plane-wave PAW DFT in our DFT code. rev-vdW-DF2 made the structures and vibrations, from starts that learned potentials proposed, and r²SCAN+rVV10, optB88-vdW and RPBE are single points on those structures. optB88-vdW is close kin to rev-vdW-DF2, so their agreement shows little, and RPBE has no dispersion, so it binds large fragments too weakly. A star marks what is adsorbed. Each fragment is alone in its cell on a clean face, where a film that grows is crowded and rough. Energies are electronic, with no zero-point energy unless they say so. The slab is Mo18Si42, with its lowest 27 atoms held, in a cell of 1.07 nm² by 25 Å, with a dipole correction. Its k-mesh is 2×2 shifted for structures and 3×3 for energies, which are extrapolated from a Gaussian smearing of 0.2 eV. Each energy had a search for lower electronic states. rev-vdW-DF2's also tested for a magnet, and the other methods have spin only where it found one. Wavenumbers are with the slab held still, so by the reduced mass the stretch of a bond to one of its atoms is too low, by up to about half where that atom is much the lighter. Reactants and products are each at their lowest found, and apart, from runs that aren't among those timed here. Atoms count as bonded within 1.22 times the sum of their covalent radii plus 0.1 Å, and hollows of different stacking aren't told apart.", "search": "The learned potential PET-MAD began 18 scans and 40 guesses with the bonds half made, and refined the lowest, which it also tried at 24 other places. Another learned potential climbed from 32 copies of the lowest tops. DFT tried 2 of the lowest paths, and a lower one may exist. Moves between sites and conformers are taken to be faster than the step. One calculator jumped between all these structures, which is the likely cause of any warning on its trajectory's energy.", "known_errors": ["Against 15 barriers of small molecules on Ru, Rh, Ir and NiAl, derived from measurements (three are those of functionals that match molecular beams, one of them RPBE), the mean absolute error was 0.41 eV (46% of the mean size) in rev-vdW-DF2, 0.50 (55%) in r²SCAN+rVV10, 0.35 (39%) in optB88-vdW and 0.16 (18%) in RPBE. On average rev-vdW-DF2 put the 7 from the gas 0.56 eV (77%) too low, the 5 splittings on the surface 0.29 eV (31%) too low and the 3 recombinations 0.28 eV (22%) too high. In rev-vdW-DF2, 29 differences between them of over 0.2 eV (0.87 on average) were 58% off, and 86% had the right sign. So rev-vdW-DF2 missed our pass mark (0.2 eV and 25%, with differences under 50% off and 85% right in sign). RPBE met it. Trends between faces are barely tested. No measured case had a halogen, a precursor or a large ligand, or was on Mo or a silicide.", "In all 26 whole reactions that were checked against tabulated enthalpies (of metal halides, carbonyls and RuO₄), all four methods put the way from the gaseous precursor to the film too far uphill, by a mean 1.6 to 1.9 eV a molecule (47% to 57% of the mean size). Their spread doesn't show this error, and how it's shared among the steps is unknown.", "A random 162 steps were searched again on PET-MAD alone, about three times as hard and from another seed. In rev-vdW-DF2 its top was over 0.1 eV lower (about 14% of a typical barrier) in 24, and that much higher in 11. Only 10 of the lower ones were converged saddles that lead to the products, and those were at most 0.5 eV lower.", "As a test of the program alone, VASP made r²SCAN+rVV10 single points on the same structures for 1099 steps of smaller fragments without spin. Its barriers differed from our DFT code's by a mean 0.004 eV (0.6% of their mean size), and by at most 0.03."], "outcome": "On the lowest proposed path DFT couldn't converge this step's saddle, so the barrier is only an estimate, which may be too high or too low. The top is no stationary point: DFT relaxed it with its reacting coordinates held where PET-MAD's path was highest, and with springs on any other bond within the adsorbate that was about to part. Its distances from the slab were held too, as a first relaxation slid away from that point or was otherwise unsound. ", "reaction_energy_eV": {"rev-vdW-DF2": -0.33, "r²SCAN+rVV10": -0.5, "optB88-vdW": -0.38, "RPBE": -0.31, "range": "0.19 eV, 50% of their mean size (0.17 eV without RPBE)", "signs": "agree"}, "in_rev-vdW-DF2": {"apart": {"Mo(CH3NCH2)(N(CH3)2)*": "Mo to 1 Mo and 4 Si; N to 1 Si", "Mo(N(CH3)2)*": "Mo to 1 Mo and 3 Si", "CH3NCH2*": "C to 1 Si; N to 1 Mo and 1 Si"}, "at_the_top": {"bonds_to_the_slab_Å": {"Mo1–Si(s)": [2.45, 2.46, 2.52, 2.55], "Mo1–Mo(s)": [2.58], "C2–Si(s)": [1.95], "N5–Si(s)": [1.78]}, "own_bonds_Å": {"C2–N5": 1.46, "N5–C6": 1.46, "Mo1–N14": 1.96, "C10–N14": 1.46, "N14–C15": 1.46}, "bader_charge_e": -1.09, "bader_charges_e": {"Mo1": 0.57, "C2": -0.28, "N5": -1.4, "C6": 0.33, "C10": 0.31, "N14": -1.06, "C15": 0.33}, "work_function_eV": {"clean": 5.07, "with_it": 3.85}, "d_band_centre_of_the_bonded_atoms_when_clean_eV": -0.28, "largest_move_of_a_slab_atom_Å": 0.34, "wavenumbers_cm-1": "47 56 75 89 107 156 168 177 178 209 218 221 245 285 295 296 328 473 539 595 710 901 931 1022 1045 1079 1093 1093 1119 1121 1147 1214 1224 1379 1387 1396 1400 1411 1425 1428 1430 1437 1448 2864 2882 2883 2890 2925 2926 2931 2933 2953 2986 3005", "structure_Å": "Mo1 0.00 0.00 0.78; C2 0.20 -3.93 1.63; H3 0.04 -4.88 2.17; H4 0.81 -3.27 2.27; N5 -1.09 -3.34 1.27; C6 -2.05 -3.16 2.35; H7 -3.01 -2.80 1.93; H8 -1.70 -2.44 3.10; H9 -2.24 -4.13 2.84; C10 0.76 -0.50 3.45; H11 0.26 -1.13 4.21; H12 1.32 -1.18 2.77; H13 1.51 0.14 3.96; N14 -0.20 0.30 2.70; C15 -0.88 1.28 3.55; H16 -1.46 0.76 4.34; H17 -0.15 1.95 4.04; H18 -1.57 1.88 2.94; Mo(s) 0.15 1.11 -1.55; Si(s) 1.22 -1.32 -0.90; Si(s) -2.11 -0.07 -0.46; Si(s) -0.97 -2.17 -0.07; Si(s) 2.30 0.86 0.12; Si(s) 1.13 -4.32 -0.04"}}, "run_times": ["a search for a fragment's poses with the learned potential PET-MAD (78 atoms): 678 s on 16 vCPUs (AMD EPYC).", "a search for a step's saddles with the learned potential PET-MAD (78 atoms): 828 s on 16 vCPUs (AMD EPYC).", "rev-vdW-DF2 search for a saddle and its ends in our DFT code, with the learned potential PET-MAD choosing the steps, 3 runs (78 atoms): 468 to 6,026 s each on 16 vCPUs (AMD EPYC, Intel Xeon).", "rev-vdW-DF2 relaxation of a slab in our DFT code (60 atoms): 35 s on 16 vCPUs (Intel Xeon).", "rev-vdW-DF2 single point on a slab in our DFT code, with a search for lower electronic states, 3 runs (60 to 78 atoms): 21 to 228 s each on 16 vCPUs (AMD EPYC, Intel Xeon).", "r²SCAN+rVV10 single point on a slab in our DFT code, with a search for lower electronic states, 2 runs (60 to 78 atoms): 94 to 302 s each on 16 vCPUs (Intel Xeon).", "optB88-vdW single point on a slab in our DFT code, with a search for lower electronic states, 2 runs (60 to 78 atoms): 36 to 38 s each on 16 vCPUs (AMD EPYC, Intel Xeon).", "RPBE single point on a slab in our DFT code, with a search for lower electronic states, 2 runs (60 to 78 atoms): 31 to 33 s each on 16 vCPUs (AMD EPYC, Intel Xeon).", "searches for saddles and their ends with a learned potential, and not DFT (78 atoms): 36 s on one shared H100.", "rev-vdW-DF2 relaxation of a held top in our DFT code, with the learned potential PET-MAD choosing the steps (78 atoms): 261 s on 16 vCPUs (Intel Xeon).", "rev-vdW-DF2 force constants of an adsorbate by finite differences in our DFT code, 3 runs (78 atoms): 413 to 1,242 s each on 16 vCPUs (Intel Xeon)."]}